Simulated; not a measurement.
{"formula": "CuV4O11", "space_group": "Cm", "property": "magnetic ordering temperature, exchange couplings and magnons", "method": {"name": "r²SCAN fit to collinear orders' energies, with a classical Monte Carlo", "program": "The DFT code and UppASD 6.0.2", "known_error": "Our tests had too few crystals with such spins to give its error."}, "notes": ["These values belong to the calculated collinear order, which may well not be the real one, and another order would have others.", "The couplings are from the energies of collinear orders, with the relaxed crystal held. 10 runs were made, in cells of up to 32 atoms. The k-meshes have 30 to 40 points.", "This fit gave KCuF₃ five times its measured temperature, so with spins on Cu its temperatures may be far too high.", "The Curie–Weiss temperature is much rougher than an ordering temperature, and can have the wrong sign where couplings compete.", "A coupling's neighbours are the number of such pairs that an atom of its first site has, on average.", "The model lacks the coupling between spins two steps apart along a row of neighbours that repeats every 3.52 Å. Where other fits of ours had such a coupling, it made 23 of 149 otherwise stable orders unstable, so a spiral isn't ruled out for the crystal.", "With the same couplings, quantum spins S would have mean-field and Curie–Weiss temperatures (S + 1)/S times as large as these classical ones.", "The remaining notes are on the crystal's structure and ground state.", "r²SCAN can choose the wrong magnetic order, or give one to a crystal that really has none."], "caution": "Some of these results are doubtful; see the notes after them.", "values": {"curie_temperature_K": 3.3, "mean_field_temperature_K": 13, "curie_weiss_temperature_K": 13, "model_keeps_the_order": true, "magnon_bandwidth_meV": 13, "mean_spins_with_what_they_induce_μB": {"Cu": 1.0}, "chief_couplings": [{"pair": "Cu–Cu", "distance_Å": 3.52, "neighbours": 2, "J_meV": 1.48}, {"pair": "Cu–Cu", "distance_Å": 7.19, "neighbours": 2, "J_meV": 0.15}]}, "structure": {"cell": {"a": 15.098, "b": 3.519, "c": 7.192, "beta": 105.97}, "sites": [["Cu", "2a", 0, 0, 0], ["V", "2a", 0.1112, 0, 0.667], ["V", "2a", 0.3372, 0, 0.6906], ["V", "2a", 0.6725, 0, 0.3565], ["V", "2a", 0.8771, 0, 0.3373], ["O", "2a", 0.0049, 0, 0.5219], ["O", "2a", 0.0957, 0, 0.8857], ["O", "2a", 0.1893, 0, 0.4347], ["O", "2a", 0.2622, 0, 0.8146], ["O", "2a", 0.3767, 0, 0.4111], ["O", "2a", 0.4421, 0, 0.8529], ["O", "2a", 0.5734, 0, 0.1948], ["O", "2a", 0.6391, 0, 0.6125], ["O", "2a", 0.7538, 0, 0.2234], ["O", "2a", 0.828, 0, 0.601], ["O", "2a", 0.9155, 0, 0.147]], "relaxed_in": "r²SCAN", "starting_structure": "a calculated one from the Materials Project"}, "ground_state": {"method": "r²SCAN", "program": "dft", "energy_above_hull_meV_per_atom": 33, "magnetic_order": "ferromagnetic", "kind_of_order_is_decided_in_this_method": false}, "notes_on_the_results": {"notes": ["They are fitted to E = −Σ J e·e over pairs of unit vectors, so a positive J favours parallel spins. There are 3 couplings, out to 7.8 Å, which take in those of longer bonds. Of the couplings, 1 is too small to tell from none, and taken as none. The fit has no separate term for one bond within that reach. The fit misses the energies by 0.08 meV per spin, where those energies span 3.3 meV per spin. So large a misfit could hide weak couplings that matter, so the results are rough.", "All of one atom's couplings add up to: Cu +3.26 meV.", "In the model this order is stable against every small turn, so no spiral, canting or other order lies lower.", "In one direction its order has next to no stiffness, since its layers or chains are hardly coupled or since couplings cancel, and a lone layer or chain of such spins never quite orders. So the Monte Carlo's figure is only an estimate: the temperature at which the order spreads across the finite sample that was simulated, or across one of its layers. Whether and where the real crystal orders would depend on its anisotropy and on quantum fluctuations, which are left out.", "The magnons are from linear spin-wave theory without anisotropy, and some spins twist almost freely, at least in one direction, so no stiffness is given for the long waves.", "The remaining notes are on the crystal's structure and ground state.", "The magnetic order is undecided, since the lowest states are too close to rank with confidence.", "Without a U, the gap in r²SCAN of a compound with moments on an open d shell can be several times too narrow."]}, "run_times": {"this_property": ["r²SCAN single point, 10 runs (32 atoms, spin-polarised): from 15 s (40 k-points) to 61 s (36 k-points) on 16 vCPUs (AMD EPYC), summing to 4.9 min.", "UppASD, classical Heisenberg Monte Carlo temperature scan with the model's ground state and spin waves (1 spin and 2 couplings per cell, supercells of some thousands of spins): 23 s on 16 vCPUs (AMD EPYC).", "Together these used 84 vCPU-minutes."]}}